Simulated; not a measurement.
{"formula": "Sr3Au2In", "space_group": "P4/mmm", "property": "electric field gradients and quadrupole couplings", "method": {"name": "r²SCAN", "program": "dft", "known_error": "These runs use's own PAW data, which differ from the ground state's."}, "notes": ["The gradients are for atoms at rest. Vzz is the tensor's principal value of largest size. A coupling is the size of eQVzz/h, for the isotope's tabulated quadrupole moment Q (Stone, IAEA, INDC(NDS)-0833, 2021). A site's number counts its element's sites in the structure's order.", "Spin–orbit coupling is left out, which can move the gradients at and beside Au and In. In our tests it moved some heavy elements' by next to nothing, and Bi's in Bi₂Se₃ by over half."], "caution": "Some of these results are doubtful; see the notes after them.", "values": {"sites": {"Sr1": {"Vzz_1e21_V_per_m2": null}, "Sr2": {"Vzz_1e21_V_per_m2": 0.01}, "Au": {"Vzz_1e21_V_per_m2": -1.59, "asymmetry": 0.0, "Vzz_axis": "along c", "isotope": "197Au", "quadrupole_coupling_size_MHz": 21.0, "highest_NQR_line_MHz": 10.5}, "In": {"Vzz_1e21_V_per_m2": -13.2, "asymmetry": 0.0, "isotope": "115In", "quadrupole_coupling_size_MHz": 246, "highest_NQR_line_MHz": 41.1}}}, "structure": {"cell": {"a": 3.815, "c": 12.142}, "sites": [["Sr", "1a", 0, 0, 0], ["Sr", "2g", 0, 0, 0.3152], ["Au", "2h", 0.5, 0.5, 0.1588], ["In", "1d", 0.5, 0.5, 0.5]], "relaxed_in": "r²SCAN", "starting_structure": "a calculated one from the Alexandria database"}, "ground_state": {"method": "r²SCAN", "program": "dft", "energy_above_hull_meV_per_atom": 54, "magnetic_order": "none"}, "notes_on_the_results": {"notes": ["In 10²¹ V/m², Vzz comes out as −0.16 (asymmetry 0.00) at Sr1. That isn't given as a value, since it changes much with the k-points.", "By Löwdin's projections in the DFT code, Au's d orbitals hold 9.71 electrons, and dxy + dx²−y² − (dxz + dyz)/2 − dz² is 0.00, with z along the axis of Vzz. These counts move charge from anions to cations, so they compare only between sites with like neighbours, and to about 0.03 electron. A positive imbalance makes Vzz more positive, but uneven p orbitals, which aren't counted, often outweigh it.", "The gradient at Au is less sure than the known error says. Those of linear gold(I) were 11 to 38% too small, and those of square-planar gold(III) up to 1.9 mm/s off, most of all where the measured one is near zero.", "At Sr2 and In, a coarser mesh of k-points may change the gradient by up to a quarter, or by 0.04 × 10²¹ V/m² where it is small.", "At Sr2 the asymmetry comes out as 0.00, and 87Sr's coupling and highest NQR line as 0.103 and 0.017 MHz. Only Vzz is given as a value, and it shows only that the gradient is near zero, since in a metal so small a one may be mostly the k-mesh's noise."]}, "run_times": {"this_property": ["r²SCAN single point with electric field gradients (6 atoms, 2,250 k-points): 72 s on 4 vCPUs (Intel Xeon).", "r²SCAN single point with electric field gradients on a coarser k-mesh as a check (6 atoms, 1,152 k-points): 49 s on 4 vCPUs (Intel Xeon).", "r²SCAN single point (6 atoms, 486 k-points): 15 s on 4 vCPUs (AMD EPYC).", "Together these used 9.1 vCPU-minutes."]}}